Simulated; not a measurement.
{"formula": "SrSeO3", "space_group": "P2_1/m", "property": "point defect", "of": {"defect": "S on O's site", "site": ["O", "2e", 0.8275, 0.25, 0.8899]}, "method": {"name": "r²SCAN supercell at one k-point, searched from several starting structures in PBEsol, corrected for its size, and set against HSE06's band edges", "program": "VASP 6.6.1, with our DFT code for the band edges and the permittivity, and pydefect 0.10.1 for the correction", "known_error": "This sort of defect wasn't checked systematically, but donors' levels deeper than 0.1 eV were 0.4 eV from measured ones on average, and anion vacancies' 0.6 eV; formation energies were 0.5 eV off for Schottky and Frenkel pairs, nearly all in halides, and a like calculation of neutral oxygen vacancies was 0.8 eV off."}, "notes": ["An electron that might trap itself beside it wasn't sought. Only the nearest neighbours are listed, so longer bonds may be left out.", "The remaining notes are on the crystal's structure and ground state.", "The gap in r²SCAN is typically 20 to 30% too narrow, by our tests."], "caution": "Some of these results are doubtful; see the notes after them.", "structure": {"cell": {"a": 4.469, "b": 5.476, "c": 6.55, "beta": 107.23}, "sites": [["Sr", "2e", 0.1563, 0.25, 0.2997], ["Se", "2e", 0.4326, 0.25, 0.8422], ["O", "2e", 0.8275, 0.25, 0.8899], ["O", "4f", 0.3222, 0.0103, 0.6708]], "relaxed_in": "r²SCAN", "starting_structure": "a measured one from the Crystallography Open Database"}, "values": {"stable_charges": null, "transition_levels": null, "formation_energy_with_fermi_level_at_valence_band_top_eV": null, "formation_energy_with_fermi_level_in_mid_gap_eV": null}, "ground_state": {"method": "r²SCAN", "program": "our DFT code", "energy_above_hull_meV_per_atom": 0, "magnetic_order": "none"}, "notes_on_the_results": {"notes": ["Charges from +4 to −2 were calculated, in a supercell of 60 atoms whose images lie 10.5 Å apart. There, at one mean-value k-point, away from Γ, VASP relaxed 23 defect structures with PBEsol, and then, with r²SCAN, the best at each charge that the defect held. A relaxation stops, often at its first step in the second functional, once it is predicted to gain under 4 meV more in the first or 8 meV in the second, and that gain is counted. One that runs out of steps may have up to 50 meV left. The size correction (after Kumagai and Oba) uses a static permittivity of 7.7 to 18.5 by axis. Of two sites it is on the one that is lowest at a charge of 0, by 0.31 eV in PBEsol. Its other charges were started only there, and on another site its levels may differ.", "The band edges are HSE06's, by our DFT code, 5.1 eV apart. Aligned by the mean electrostatic potential, HSE06's valence-band top lies 0.60 eV below r²SCAN's, and its conduction-band bottom 0.34 eV above r²SCAN's, whose gap is 4.21 eV with the supercell's settings. Unless it is said below, a deep level stays put while those edges move, so its depth changes by that edge's shift.", "The defect's levels aren't settled, since at a charge of +4 the whole cell rearranged. Started from the same rearrangement, the perfect supercell gains nothing that matters in PBEsol, so the rearrangement is the defect's own, and reaches too far for this cell.", "The study goes on without counting those runs of the defect, so none of the numbers below is settled. That leaves no calculated state at a charge of +4, though one there may be stable. It may lie far lower, so any formation energy below may be far too high, and any charge beyond those that were calculated is a guess. As the Fermi level rises through the gap, the defect's charge goes from +3 to +1, then 0, then −2. (+3/+1) isn't settled: it comes out 0.38 eV above the valence-band top and 4.77 eV below the conduction-band bottom, but would move towards the trapped hole's level by as much as that one is too deep, divided by its change of charge. The crossing (+3/0) doesn't depend on that, and lies 0.53 eV above the valence-band top. (+1/0) lies 0.84 eV above the valence-band top and 4.31 eV below the conduction-band bottom: its hole traps itself on and around one S (one with 2 Se and 3 Sr neighbours). That comes from the closed shell's own orbital, counted from the band edge, which avoids the self-interaction that spreads such a carrier. This level moves with that edge, so HSE06's shift is no part of its depth. (0/−2) lies 4.36 eV above the valence-band top and 0.79 eV below the conduction-band bottom. It takes more than one electron at once (negative U), and there the charge −1 lies 0.24 eV higher.", "At a charge of 0, it has 2 Se at 2.17 to 2.71 Å and 3 Sr at 2.90 to 3.06 Å, where O had 2 Se at 1.70 to 2.81 Å and 3 Sr at 2.65 to 3.02 Å. At a charge of −2, it has 2 Se at 2.16 to 2.72 Å and 3 Sr at 2.86 to 3.06 Å, where O had 2 Se at 1.70 to 2.81 Å and 3 Sr at 2.65 to 3.02 Å. At a charge of +3, with one unpaired electron and 85% of the atoms' spin on one S and one O, it has 1 O at 1.54 Å, where O had 1 Se at 1.70 Å (of which 1 Se is now 2.52 Å away), and lies 0.4 Å off the site, and 3 O atoms have moved 1.0 to 1.1 Å off their sites. At a charge of +1 the defect has the trapped hole. 43% of its orbital is on one S, with 27% on one O nearby. The S's 2 bonds to Se, of 2.17 to 2.71 Å, change by between −0.01 and +0.06 Å, and its 3 bonds to Sr, of 2.90 to 3.06 Å, lengthen by between 0.01 and 0.12 Å.", "Formation energy, not settled: 3.22 eV with the Fermi level in mid-gap (1.62 eV at the valence-band top and 1.63 eV at the conduction-band bottom), under the conditions of growth that favour the defect most, with chemical potentials, counted from the elements at 0 K, of −2.43 eV for S and −1.84 eV for O, in equilibrium with elemental Se, solid SrSe from the Materials Project and solid SrSO₄ from the Materials Project.", "At a charge of −2 the defect can capture a hole from the valence-band top, which frees 4.11 eV. Its luminescence isn't settled, since its levels aren't, so these numbers are only for information. The atoms then move, by 5.8 amu^½ Å in mass-weighted distance, and give 1.40 eV to phonons, so the emission peaks at 2.71 eV. Of that relaxation, 0.41 eV is the correction for the cell's size, mostly for the ions' polarisation beyond it. The motion and its forces are only those within the cell. By the forces that set off that motion, the phonons' mean energy is 32 meV, and so the Huang–Rhys factor is 43. That makes the band 0.50 eV wide at half its height in the cold, and 0.67 eV at 300 K. The two states' parabolas cross 1.3 eV up, which is the classical barrier to capture without light. Any error in HSE06's gap passes into these energies. This capture is at the level (−1/−2), 4.11 eV above the valence-band top and 1.03 eV below the conduction-band bottom. That isn't among the levels above, since the state at a charge of −1 misses being stable by 0.24 eV where it comes nearest. In that state, with one unpaired electron and 57% of the atoms' spin on two Se and one O, it has 2 Se at 2.16 to 2.68 Å and 3 Sr at 2.86 to 3.06 Å, where O had 2 Se at 1.70 to 2.81 Å and 3 Sr at 2.65 to 3.02 Å, and lies 0.3 Å off the site.", "At a charge of +4 at least one starting structure didn't settle, or rearranged the whole cell, and is left out.", "These further numbers aren't settled. A state at a charge of +4 isn't counted, since the whole cell rearranged. If it is counted, then by r²SCAN's own states, at +4, +3, +2, +1, 0, −1 and −2, without the trapped one, (+4/0) lies 0.62 eV above the valence-band top."]}, "run_times": {"this_property": ["Our DFT code, r²SCAN single point (10 atoms, 60 k-points): 7 s on 4 vCPUs (AMD EPYC).", "Our DFT code, HSE06 single point with band energies (10 atoms, 36 k-points, bands at 2 k-points): 23 s on 16 vCPUs (AMD EPYC).", "Our DFT code, r²SCAN single point with band energies (10 atoms, 144 k-points, bands at 4 k-points): 6 s on 4 vCPUs (AMD EPYC).", "Our DFT code, r²SCAN DFPT Γ-point phonons, permittivity and Born charges with their ground state (10 atoms, 60 k-points, further k-points of its own for the field's response): 18 s on 16 vCPUs (AMD EPYC).", "pydefect, finite-size charge corrections, 33 runs: 2 to 3 s each on 4 vCPUs, summing to 70 s.", "Its runs, timed or not, include those on the perfect crystal, and any on an element, but not those behind its hull of competing phases."]}}